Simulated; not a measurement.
{"formula": "Pt2AuAl", "space_group": "P4/mmm", "property": "surface energy and work function", "of": {"face": "(1 0 1)", "terminations": ["Au, with Pt at 0.58 Å beneath it as cut", "Pt, with Al at 0.76 Å beneath it as cut"]}, "method": {"name": "r²SCAN on a slab", "program": "dft", "known_error": "In our r²SCAN tests, work functions were 0.2 eV too low on average and up to 0.7 (37 faces of 16 crystals), and five elements' mean surface energies within 21% of measurement; compounds' are untested."}, "notes": ["The surface stress is rough: in our test on one face of a metal, it went from 0.8 to 1.9 N/m with the mesh and the thickness.", "The slab's two sides differ, so its energy and stress are their means, and any pair of numbers is in the order of the terminations.", "The slab is bare and stoichiometric. A learned potential (PET-OMat) chose its cut and starting positions, from which r²SCAN relaxed it, with its middle held. A reconstruction may have been missed, and no other thickness was tried.", "The values leave out spin–orbit coupling."], "values": {"mean_surface_energy_J_per_m2": 1.6, "work_function_eV": [5.18, 4.7], "mean_tensile_surface_stress_averaged_over_directions_N_per_m": 2.2, "outer_atoms_move_out_from_slab_middle_A": [{"Au": -0.09}, {"Pt": -0.22}]}, "structure": {"cell": {"a": 2.884, "c": 7.361}, "sites": [["Pt", "2g", 0, 0, 0.2849], ["Au", "1c", 0.5, 0.5, 0], ["Al", "1d", 0.5, 0.5, 0.5]], "relaxed_in": "r²SCAN", "starting_structure": "a calculated one from the Alexandria database", "slab": {"atoms": 24, "thickness_A": 16.1, "surface_cell": {"a": 2.88, "b": 7.91, "gamma": 90.0}}}, "ground_state": {"method": "r²SCAN", "program": "dft", "energy_above_hull_meV_per_atom": 22, "magnetic_order": "none"}, "notes_on_the_results": {"notes": ["The cut breaks 17.5 Pt–Al (2.58 Å), 17.5 Pt–Au (2.93 Å), 8.8 Pt–Pt (2.88 Å), 4.4 Al–Al (2.88 Å) and 4.4 Au–Au (2.88 Å) bonds per nm², for the two new faces together.", "Another cut of this face gives 1.61 J/m²."]}, "run_times": {"this_property": ["The learned potential PET-OMat, first guess at the structure, which DFT may not use (4 atoms): 7 s on 4 vCPUs (Intel Xeon).", "The learned potential PET-OMat, screening and relaxations of candidate slabs, 3 runs (at most 112 atoms): from 36 s (1 face) to 3.0 min (14 faces) on 16 vCPUs (AMD EPYC), summing to 4.2 min.", "r²SCAN relaxation in a fixed cell (8 atoms, 169 k-points, cell with vacuum, 4 steps): 22 s on 4 vCPUs (Intel Xeon).", "r²SCAN relaxation in a fixed cell, 3 runs (cell with vacuum, 4 steps): from 70 s (24 atoms, 65 k-points) to 84 s (48 atoms, 39 k-points) on 16 vCPUs (Intel Xeon), summing to 4.0 min.", "r²SCAN single point, 5 runs: from 15 s (4 atoms, 3,249 k-points) to 79 s (8 atoms, 1,900 k-points) on 4 vCPUs (Intel Xeon), summing to 3.2 min.", "r²SCAN single point, 3 runs (cell with vacuum): from 69 s (24 atoms, 133 k-points) to 2.1 min (48 atoms, 76 k-points) on 16 vCPUs (Intel Xeon), summing to 4.6 min.", "Together these used 3.7 vCPU-hours.", "These runs were for 4 cuts of its faces together."]}}